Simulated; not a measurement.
{"formula": "Mg4Pd3Ag", "space_group": "R-3m", "property": "electric field gradients and quadrupole couplings", "method": {"name": "r²SCAN", "program": "our DFT code", "known_error": "In our tests on 74 crystals, 83 quadrupole couplings of various elements lay typically 10% from the measured ones, and within 25% four times in five, though small ones can be far off."}, "notes": ["The gradients are for atoms at rest. Vzz is the tensor's principal value of largest size. A coupling is the size of eQVzz/h, for the isotope's tabulated quadrupole moment Q (Stone, IAEA, INDC(NDS)-0833, 2021). A site's number counts its element's sites in the structure's order."], "caution": "Some of these results are doubtful; see the notes after them.", "structure": {"cell": {"a": 4.511, "c": 22.14}, "sites": [["Mg", "6c", 0, 0, 0.1222], ["Mg", "6c", 0, 0, 0.3724], ["Pd", "3a", 0, 0, 0], ["Pd", "6c", 0, 0, 0.2491], ["Ag", "3b", 0, 0, 0.5]], "relaxed_in": "r²SCAN", "starting_structure": "a calculated one from the Alexandria database"}, "values": {"sites": {"Mg1": {"Vzz_1e21_V_per_m2": -0.23, "asymmetry": 0.0, "Vzz_axis": "along c (towards a neighbouring Pd)", "isotope": "25Mg", "quadrupole_coupling_size_MHz": 1.09, "highest_NQR_line_MHz": 0.327}, "Mg2": {"Vzz_1e21_V_per_m2": 0.24, "asymmetry": 0.0, "Vzz_axis": "along c (along its bonds to Ag and Pd)", "isotope": "25Mg", "quadrupole_coupling_size_MHz": 1.17, "highest_NQR_line_MHz": 0.35}, "Pd1": {"Vzz_1e21_V_per_m2": -0.53, "asymmetry": 0.0, "isotope": "105Pd", "quadrupole_coupling_size_MHz": 8.44, "highest_NQR_line_MHz": 2.53}, "Pd2": {"Vzz_1e21_V_per_m2": -0.1, "asymmetry": 0.0, "isotope": "105Pd", "quadrupole_coupling_size_MHz": 1.67, "highest_NQR_line_MHz": 0.5}, "Ag": {"Vzz_1e21_V_per_m2": 0.51, "asymmetry": 0.0}}}, "ground_state": {"method": "r²SCAN", "program": "our DFT code", "energy_above_hull_meV_per_atom": 7, "magnetic_order": "none"}, "notes_on_the_results": {"notes": ["The gradient at Pd1 and Pd2 is what is left of large parts that cancel. In our repeats of gradients over 0.3 × 10²¹ V/m² that passed our other checks, our DFT code's and VASP's sizes differed by over a quarter at 3 of 36 sites of Pd and 12 of 55 of Pt.", "At Pd1, Pd2 and Ag, a coarser mesh of k-points may change the gradient by up to a quarter, or by 0.04 × 10²¹ V/m² where it is small."]}, "run_times": {"this_property": ["Our DFT code, r²SCAN single point with electric field gradients (8 atoms, 2,916 k-points): 11 s on 16 vCPUs (AMD EPYC).", "Our DFT code, r²SCAN single point with electric field gradients (8 atoms, 1,372 k-points): 17 s on 4 vCPUs (AMD EPYC).", "Together these used 4.1 vCPU-minutes."]}}